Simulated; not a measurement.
{"formula": "CoRuIr", "space_group": "Imm2", "property": "band gap", "method": {"name": "HSE06, without phonons or spin–orbit coupling", "program": "dft", "known_error": "In our tests HSE06 closed several narrow gaps, of up to 0.3 eV, and an optical one of 0.75 eV. A zero can also be false where the real crystal has a lower symmetry."}, "notes": ["The remaining notes are on the crystal's structure and ground state.", "r²SCAN puts the magnetic metals Cr, Fe and Co too low in energy beside many of their compounds, so one that has been made can seem unstable, most of all where that element is among its competing phases.", "r²SCAN can give a metal moments that are too large, or that the real one lacks, and can choose the wrong order."], "structure": {"cell": {"a": 2.668, "b": 3.68, "c": 7.862}, "sites": [["Co", "2a", 0, 0, 0], ["Ru", "2a", 0, 0, 0.3361], ["Ir", "2a", 0, 0, 0.6659]], "relaxed_in": "r²SCAN", "starting_structure": "a calculated one from the Alexandria database"}, "values": {"band_gap_eV": 0.0}, "ground_state": {"method": "r²SCAN", "program": "dft", "energy_above_hull_meV_per_atom": 114, "band_gap_eV": 0.0, "band_gap_with_spin_orbit_eV": 0.0, "magnetic_order": "ferromagnetic"}, "notes_on_the_results": {"notes": ["Neither spin has a gap at the Fermi level in HSE06."]}, "run_times": {"this_property": ["HSE06 single point with band energies (3 atoms, 384 k-points, bands at 10 k-points, spin-polarised): 36 s on 16 vCPUs (Intel Xeon).", "HSE06 single point (3 atoms, 384 k-points, spin-polarised): 16 s on 16 vCPUs (AMD EPYC).", "Together these used 14 vCPU-minutes."]}}